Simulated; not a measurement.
{"formula": "LaY4Sb5", "space_group": "Immm", "property": "plasma frequency and Fermi velocity", "method": {"name": "r²SCAN+rVV10", "program": "The DFT code and BoltzTraP2 26.3.1", "known_error": "In our tests on 28 metals, its plasma frequencies missed the measured ones by 13% in the median and were mostly too high, most of all in the magnets Fe and FeSn, at 1.7 and 2.6 times the measured."}, "notes": ["BoltzTraP2 interpolated the bands from 312 irreducible k-points. The sums over the Fermi surface are at 300 K, without spin–orbit coupling. The plasma frequency is Drude's, unscreened. All electrons are taken to have one mean free path λ, which isn't calculated. Correlations that make electrons heavier are left out."], "values": {"plasma_frequency_eV": 1.94, "rms_fermi_velocity_1e5_m_per_s": 6.39, "resistivity_times_mean_free_path_1e-16_ohm_m2": 85.1, "lowest_plasma_frequency_eV": 1.93, "highest_plasma_frequency_eV": 1.94, "resistivity_times_mean_free_path_along_best_axis_1e-16_ohm_m2": 84.5, "resistivity_times_mean_free_path_along_worst_axis_1e-16_ohm_m2": 85.9}, "structure": {"cell": {"a": 4.42, "b": 6.263, "c": 22.107}, "sites": [["La", "2a", 0, 0, 0], ["Y", "4i", 0, 0, 0.2026], ["Y", "4i", 0, 0, 0.3993], ["Sb", "2d", 0.5, 0, 0.5], ["Sb", "4j", 0.5, 0, 0.1051], ["Sb", "4j", 0.5, 0, 0.3007]], "relaxed_in": "r²SCAN+rVV10", "starting_structure": "a calculated one from the Alexandria database"}, "ground_state": {"method": "r²SCAN+rVV10", "program": "dft", "energy_above_hull_meV_per_atom": 13, "magnetic_order": "none"}, "notes_on_the_results": {"notes": ["The plasma frequency is 1.94 eV along c, 1.94 along b and 1.93 along a, with a root mean square of 1.94. On their own k-mesh, these sums have 0.11 states per eV and atom at the Fermi level.", "The resistivity times λ is 84.5 × 10⁻¹⁶ Ω m² along c, 85.0 along a and 85.9 along b, with a harmonic mean of 85.1."]}, "run_times": {"this_property": ["r²SCAN+rVV10 single point with band energies, 5 runs (10 atoms, 200 k-points): from 9 s (bands at 59 k-points) to 25 s (bands at 312 k-points) on 16 vCPUs (AMD EPYC), summing to 86 s.", "BoltzTraP2, band interpolation and Boltzmann transport, 3 runs (10 atoms, 5 bands): from 4 s (59 irreducible k-points) to 5 s (312 irreducible k-points) on 4 vCPUs (AMD EPYC), summing to 14 s.", "Together these used 24 vCPU-minutes."]}}